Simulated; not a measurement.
{"formula": "BaNiSe2", "space_group": "P4/nmm", "property": "magnetic moments under pressure", "method": {"name": "r²SCAN, from cells of slightly less and more volume with the shape and atoms relaxed, at 0 K", "program": "dft", "known_error": "In our tests of r²SCAN on three strongly magnetic metals, the net moment's fall with pressure was within 12% of the measured one in two of them, but three times too small in YFe₂, and in 29 crystals whose d ln m/d ln V was 1 or more, another meta-GGA found no magnetic order in half, and typically differed by a factor of two in the rest."}, "notes": ["The remaining notes are on the crystal's structure and ground state.", "Without a U, r²SCAN can turn an insulating sulfide or selenide with moments into a metal, as r²SCAN did GaV₄S₈ in our tests, though most such metals had no gap in HSE06 either.", "r²SCAN can give a metal moments that are too large, or that the real one lacks, and can choose the wrong order."], "caution": "The crystal's structure or ground state is in some doubt; see the notes after the results.", "structure": {"origin_choice": 2, "cell": {"a": 4.659, "c": 9.276}, "sites": [["Ba", "2c", 0.25, 0.25, 0.3014], ["Ni", "2c", 0.25, 0.25, 0.9136], ["Se", "2a", 0.75, 0.25, 0], ["Se", "2c", 0.25, 0.25, 0.6538]], "relaxed_in": "r²SCAN", "starting_structure": "a calculated one from the Open Quantum Materials Database"}, "values": {"log_moment_slope_with_log_volume": 2.87, "hydrostatic_bulk_modulus_GPa": 42.5}, "ground_state": {"method": "r²SCAN", "program": "dft", "energy_above_hull_meV_per_atom": 35, "magnetic_order": "antiferromagnetic"}, "notes_on_the_results": {"notes": ["With 2% less and more volume (steps of 0.02 in ln V), and the shape and atoms relaxed, in the same magnetic order, the pressure changes by +0.87 and −0.83 GPa, which is a bulk modulus of 42.5 GPa. Each 1% of volume changes a by 0.34% and c by 0.32%.", "The integral of the spin density's size, which is 0.30 μB per atom, changes by −6.23% when squeezed and by +5.25% when stretched, so d ln m/d ln V is 2.87.", "The remaining notes are on the crystal's structure and ground state.", "In its magnetic order, a distortion strains the crystal by up to 0.3%, which is averaged out in the structure that is given."]}, "run_times": {"this_property": ["r²SCAN relaxation in a fixed cell, 8 runs (16 atoms, 216 k-points, spin-polarised): from 27 s to 69 s (both of those: 1 step) on 16 vCPUs, summing to 5.8 min."]}}